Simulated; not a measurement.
{"material": "amorphous SiO₂/largely crystalline HfO₂ with an oxide layer of 75% Hg and 25% Ta", "family": "dipole layers between amorphous silica and largely crystalline hafnia", "design": {"dopant": "Hg", "codopant": "Ta", "share": 25}, "added_cations_1e14_per_cm2": {"Hg": 5.44, "Ta": 1.81}, "method": "Learned potentials made this structure. NEP89 quenched the two films, and PET-MAD relaxed them, and then, with every mass set to 25 u, melted the middle of the stack at 5000 K, held it at 3200 K for 4.5 ps, cooled it to 1400 K in 9 ps and then to 100 K, and relaxed it. r²SCAN at 500 eV (PAW, Γ point, dipole correction) then relaxed it for up to 12 steps, towards 0.12 eV/Å. Atoms tagged 0 stayed where the potentials put them, and those tagged 2 moved as one body. The undoped stacks' and crystalline oxides' values were calculated beforehand in the DFT code, with the same PAW files. A threshold shift is the vacuum step of a blank, which is the same stack with a layer of HfO₂, less this stack's.", "check_against_measurements": "This method missed its check: for six elements, differences between mean shifts were 0.32 V off, where 0.25 was allowed and predicting no change gives 0.44. That supports a large change's direction, and not its size. The other quantities are unchecked. No measured shift was compared for Hg.", "limits": "There is no silicon channel, gate metal or fixed charge, and the layer was put at the interface by hand. The potentials have no explicit long-range electrostatics. PET-MAD's energies favour large dipoles more than r²SCAN's do, so it probably exaggerates differences between layers. The slab's free faces can set its gap. The melt's height is fixed by an assumed volume for each oxide, which the added thickness mostly repeats.", "note": "This is one small glass. Its step scatters from glass to glass by 0.6 to 1.2 V, depending on the layer, so only the mean of many is a prediction. A state's shares are as the DFT code divides it among the atoms, and another division would give other shares.", "zero_of_the_shifts": "The blank only adds HfO₂ to HfO₂, which should shift nothing, yet its vacuum step lies 0.26 ± 0.05 V from that of the stack with no layer, for an unknown cause. So the zero of these shifts is unsure by about that much, and those from the blank were mostly more negative than the measured ones.", "r2SCAN": {"vacuum_step_hafnia_less_silica_eV": 0.24, "slab_gap_eV": 1.56, "highest_filled_state_shares": {"O": 0.95, "Si": 0.0, "Hf": 0.05, "Hg": 0.0, "Ta": 0.0}, "lowest_empty_state_shares": {"O": 0.43, "Si": 0.06, "Hf": 0.0, "Hg": 0.5, "Ta": 0.0}, "threshold_shift_V": -0.787, "largest_force_left_eV_per_angstrom": 1.309, "dopants": {"Hg": {"effective_coordination_number": 2.46, "oxygen_bond_angstrom": 2.065, "share_of_its_oxygens_on_Si": 0.8, "share_of_its_oxygens_on_Hf": 0.27}, "Ta": {"effective_coordination_number": 5.57, "oxygen_bond_angstrom": 1.973, "share_of_its_oxygens_on_Si": 0.4, "share_of_its_oxygens_on_Hf": 0.5}}, "Si_O_Si_bridges": 41, "oxygens_on_one_Si": 15, "O_O_bonds": 0}, "structure_from_the_learned_potentials": {"cell_angstrom": [10.5, 10.5, 29.0], "elements": "O O Si Si O O O O O Si O O O Si Si Si O O Si O Si O O Si O Si O Si O O O O O O O Si Si O Si O Si Si Si O O O Si Si O Si O O O O Si O O Si O O O O O O Si O O O O O Si O Hf O O O O Hf Hf Hf O O O O O Hf O Hf O Hf O O O O Hf Hf O O Hf O O O Hf Hf Hf O O O O Hf O O Hf O O Hf Hf O O O O O O O O Hf O Hf O O O O Hf O O O Hf Hf O Hf O O Hf O O Hg O O Hg Hg Hg O O Ta O Ta Hg O O O O Hg O", "tags": "0101110001010011111010110011101101100000001000010100000110111011010100112212122211112121211122221212111212221122211211221221111211121221222112121111111111111111111", "positions_angstrom": [[4.548, 9.423, 6.134], [9.909, 3.421, 9.18], [1.286, 8.733, 8.744], [0.7, 2.53, 9.63], [0.256, 3.551, 15.049], [4.642, 3.316, 10.435], [8.358, 1.677, 8.305], [8.595, 7.397, 7.598], [8.01, 4.345, 7.41], [4.218, 6.544, 10.156], [7.079, 8.586, 5.645], [0.704, 1.42, 10.831], [4.397, 6.359, 8.522], [4.321, 5.8, 7.025], [6.58, 6.794, 11.953], [4.984, 10.016, 16.142], [9.0, 8.724, 9.788], [9.544, 4.256, 12.764], [0.279, 4.542, 13.767], [0.946, 1.65, 8.287], [9.344, 7.299, 9.057], [2.76, 8.645, 8.056], [5.772, 1.157, 9.485], [3.522, 7.383, 15.533], [8.089, 6.135, 5.419], [7.242, 4.876, 6.065], [6.97, 8.274, 11.342], [4.276, 1.999, 9.669], [6.57, 10.337, 15.999], [6.336, 0.711, 5.163], [9.347, 9.032, 17.767], [2.916, 5.799, 10.807], [6.229, 2.314, 7.202], [9.385, 9.184, 12.393], [1.668, 4.383, 12.786], [0.662, 1.818, 6.676], [0.393, 9.435, 6.069], [3.767, 2.085, 8.137], [6.037, 2.273, 5.605], [2.039, 2.406, 6.1], [8.977, 3.139, 7.874], [6.831, 1.205, 8.203], [1.888, 0.282, 11.036], [0.237, 0.528, 5.77], [6.647, 10.227, 7.582], [4.456, 2.57, 5.464], [3.451, 2.866, 6.719], [8.342, 9.191, 11.192], [1.895, 8.942, 5.627], [1.636, 4.888, 11.209], [9.952, 2.892, 6.591], [6.951, 3.549, 5.093], [3.434, 4.455, 7.001], [9.718, 8.455, 5.476], [8.378, 7.651, 6.011], [8.036, 6.145, 12.244], [1.758, 3.638, 10.135], [3.227, 8.516, 6.482], [7.602, 0.127, 11.081], [7.979, 3.96, 10.82], [3.316, 0.926, 10.448], [3.613, 6.975, 6.155], [4.158, 5.944, 15.437], [5.594, 6.048, 10.891], [6.135, 9.835, 6.084], [8.726, 6.068, 9.847], [0.512, 7.299, 8.92], [0.192, 5.596, 11.085], [0.296, 9.447, 7.682], [5.799, 5.492, 6.459], [9.026, 5.141, 11.32], [1.444, 9.538, 10.112], [1.47, 0.165, 22.377], [5.304, 8.919, 21.898], [8.545, 7.36, 16.166], [0.101, 0.169, 23.85], [7.01, 5.634, 18.134], [9.307, 1.915, 23.478], [1.469, 7.165, 22.376], [9.307, 8.913, 23.48], [2.882, 8.228, 14.301], [1.176, 8.887, 18.228], [4.436, 0.095, 17.555], [4.701, 8.379, 16.166], [5.35, 7.168, 23.856], [0.093, 7.872, 16.546], [8.161, 0.165, 23.906], [5.759, 5.349, 19.575], [2.582, 1.915, 22.094], [0.038, 5.489, 19.657], [9.255, 7.318, 19.943], [9.437, 3.815, 19.482], [0.102, 7.168, 23.851], [8.161, 3.666, 23.904], [4.054, 8.914, 23.481], [6.718, 7.165, 22.382], [6.595, 7.2, 20.293], [0.054, 5.421, 21.893], [2.594, 3.447, 18.568], [7.83, 1.915, 22.094], [4.421, 6.815, 19.088], [9.139, 0.379, 19.493], [8.086, 7.262, 18.259], [1.469, 3.665, 22.377], [5.43, 8.817, 19.706], [8.161, 7.164, 23.907], [5.35, 0.167, 23.855], [7.83, 5.416, 22.093], [1.081, 1.213, 14.355], [5.536, 2.004, 19.584], [7.832, 8.914, 22.094], [5.35, 3.667, 23.856], [4.053, 5.415, 23.482], [10.108, 6.35, 17.857], [1.026, 1.911, 18.224], [4.054, 1.914, 23.483], [7.94, 0.219, 17.458], [2.243, 7.333, 16.635], [0.055, 8.92, 21.894], [5.304, 5.42, 21.899], [1.878, 5.342, 18.607], [0.101, 3.666, 23.849], [2.909, 3.666, 23.904], [2.383, 3.091, 16.581], [9.502, 1.262, 16.552], [10.263, 2.064, 19.803], [3.489, 1.696, 19.344], [6.719, 0.164, 22.383], [3.451, 9.094, 19.383], [6.553, 3.599, 20.334], [1.314, 7.217, 20.286], [2.909, 0.165, 23.905], [2.561, 7.291, 18.69], [0.054, 1.92, 21.892], [2.583, 8.916, 22.09], [1.2, 0.156, 20.229], [9.306, 5.415, 23.479], [6.718, 3.666, 22.382], [5.303, 1.92, 21.898], [2.534, 0.158, 18.414], [6.113, 0.148, 20.299], [2.908, 7.165, 23.904], [10.276, 9.148, 19.72], [2.582, 5.416, 22.092], [1.352, 3.556, 20.285], [7.05, 7.171, 14.874], [2.173, 10.294, 12.529], [6.866, 8.928, 18.297], [5.296, 9.593, 10.23], [4.505, 3.527, 12.562], [3.61, 3.901, 14.956], [6.878, 1.673, 18.202], [0.326, 6.06, 14.421], [0.705, 1.938, 16.037], [0.579, 9.098, 15.056], [2.187, 10.074, 14.481], [10.228, 7.578, 13.23], [4.018, 0.072, 14.916], [5.795, 6.968, 13.343], [3.98, 8.1, 10.511], [4.524, 3.913, 18.802], [8.001, 2.072, 11.287], [1.922, 0.318, 16.448]]}, "structure_after_r2SCAN": {"cell_angstrom": [10.5, 10.5, 29.0], "elements": "O O Si Si O O O O O Si O O O Si Si Si O O Si O Si O O Si O Si O Si O O O O O O O Si Si O Si O Si Si Si O O O Si Si O Si O O O O Si O O Si O O O O O O Si O O O O O Si O Hf O O O O Hf Hf Hf O O O O O Hf O Hf O Hf O O O O Hf Hf O O Hf O O O Hf Hf Hf O O O O Hf O O Hf O O Hf Hf O O O O O O O O Hf O Hf O O O O Hf O O O Hf Hf O Hf O O Hf O O Hg O O Hg Hg Hg O O Ta O Ta Hg O O O O Hg O", "tags": "0101110001010011111010110011101101100000001000010100000110111011010100112212122211112121211122221212111212221122211211221221111211121221222112121111111111111111111", "positions_angstrom": [[4.548, 9.423, 6.134], [9.867, 3.399, 9.222], [1.286, 8.733, 8.744], [0.696, 2.535, 9.618], [0.565, 3.402, 14.964], [4.616, 3.384, 10.556], [8.358, 1.677, 8.305], [8.595, 7.397, 7.598], [8.01, 4.345, 7.41], [4.223, 6.633, 10.111], [7.079, 8.586, 5.645], [0.737, 1.47, 10.852], [4.397, 6.359, 8.522], [4.321, 5.8, 7.025], [6.681, 6.958, 11.837], [5.341, 9.532, 15.745], [9.109, 8.672, 9.792], [9.643, 4.336, 12.803], [0.433, 4.482, 13.753], [0.946, 1.65, 8.287], [9.36, 7.257, 9.04], [2.76, 8.645, 8.056], [5.761, 1.24, 9.495], [3.801, 7.061, 14.889], [8.089, 6.135, 5.419], [7.242, 4.876, 6.065], [6.968, 8.384, 11.12], [4.266, 2.092, 9.691], [6.936, 9.803, 15.631], [6.336, 0.711, 5.163], [9.772, 8.547, 17.517], [2.958, 5.825, 10.78], [6.229, 2.314, 7.202], [9.286, 9.172, 12.415], [1.782, 4.332, 12.68], [0.662, 1.818, 6.676], [0.393, 9.435, 6.069], [3.767, 2.085, 8.137], [6.037, 2.273, 5.605], [2.039, 2.406, 6.1], [8.977, 3.139, 7.874], [6.831, 1.205, 8.203], [1.91, 0.314, 10.992], [0.237, 0.528, 5.77], [6.647, 10.227, 7.582], [4.456, 2.57, 5.464], [3.451, 2.866, 6.719], [8.395, 9.249, 11.104], [1.895, 8.942, 5.627], [1.658, 4.894, 11.127], [9.952, 2.892, 6.591], [6.951, 3.549, 5.093], [3.434, 4.455, 7.001], [9.718, 8.455, 5.476], [8.378, 7.651, 6.011], [8.128, 6.297, 12.148], [1.767, 3.679, 10.031], [3.227, 8.516, 6.482], [7.819, 0.211, 10.798], [7.894, 4.025, 11.058], [3.311, 1.009, 10.428], [3.613, 6.975, 6.155], [4.301, 5.551, 14.228], [5.6, 6.138, 10.888], [6.135, 9.835, 6.084], [8.774, 5.982, 9.787], [0.512, 7.299, 8.92], [0.234, 5.616, 11.067], [0.296, 9.447, 7.682], [5.799, 5.492, 6.459], [9.066, 5.167, 11.333], [1.432, 9.6, 10.059], [1.941, -0.278, 22.062], [5.776, 8.476, 21.582], [8.925, 6.939, 15.911], [0.573, -0.274, 23.534], [7.418, 5.18, 17.812], [9.778, 1.472, 23.162], [1.94, 6.722, 22.06], [9.778, 8.47, 23.164], [3.083, 7.979, 13.809], [1.662, 8.366, 17.796], [4.766, -0.5, 17.17], [5.038, 7.857, 15.626], [5.821, 6.725, 23.54], [0.466, 7.326, 16.231], [8.633, -0.278, 23.59], [6.213, 4.895, 19.301], [3.053, 1.472, 21.778], [0.496, 5.034, 19.377], [9.73, 6.837, 19.668], [9.87, 3.376, 19.21], [0.574, 6.725, 23.535], [8.633, 3.223, 23.589], [4.525, 8.471, 23.165], [7.19, 6.722, 22.066], [7.08, 6.763, 19.941], [0.526, 4.978, 21.577], [3.021, 2.981, 18.42], [8.301, 1.472, 21.778], [4.886, 6.376, 18.744], [9.571, -0.084, 19.175], [8.485, 6.803, 18.044], [1.94, 3.222, 22.061], [5.842, 8.363, 19.436], [8.632, 6.721, 23.591], [5.821, -0.276, 23.539], [8.302, 4.973, 21.777], [1.353, 1.021, 14.167], [5.983, 1.554, 19.331], [8.304, 8.472, 21.778], [5.822, 3.224, 23.541], [4.525, 4.972, 23.167], [10.519, 5.872, 17.56], [1.396, 1.539, 17.941], [4.526, 1.471, 23.167], [8.279, -0.303, 17.212], [2.768, 6.681, 16.134], [0.526, 8.477, 21.578], [5.775, 4.977, 21.583], [2.335, 4.878, 18.252], [0.573, 3.224, 23.533], [3.38, 3.223, 23.589], [2.78, 2.65, 16.381], [9.802, 0.858, 16.278], [10.633, 1.606, 19.546], [3.948, 1.197, 19.016], [7.19, -0.279, 22.067], [3.867, 8.621, 19.087], [7.029, 3.145, 19.998], [1.8, 6.777, 19.924], [3.381, -0.278, 23.589], [3.032, 6.817, 18.326], [0.526, 1.477, 21.576], [3.054, 8.473, 21.774], [1.639, -0.305, 19.861], [9.777, 4.972, 23.163], [7.189, 3.223, 22.066], [5.774, 1.478, 21.583], [2.946, -0.32, 18.121], [6.576, -0.308, 19.964], [3.38, 6.722, 23.588], [10.765, 8.664, 19.402], [3.053, 4.973, 21.776], [1.779, 3.128, 19.996], [7.411, 7.139, 14.688], [2.295, 10.161, 12.378], [7.238, 8.461, 17.957], [5.206, 9.698, 10.114], [4.458, 4.543, 12.368], [3.477, 4.054, 15.319], [7.218, 1.176, 17.842], [0.557, 6.013, 14.359], [0.933, 1.638, 15.869], [0.913, 8.792, 14.879], [2.432, 9.841, 14.294], [10.333, 7.582, 13.118], [4.343, -0.329, 14.591], [6.0, 7.202, 13.254], [3.973, 8.162, 10.478], [4.932, 3.491, 18.553], [8.085, 2.103, 11.243], [2.242, 0.039, 16.176]]}, "run_times": ["melt and quench of 2 cells with the learned potential PET-MAD, 64 runs (163 atoms): 2,090 to 4,747 s each on 4 vCPUs (AMD EPYC, Intel Xeon).", "r²SCAN relaxation, 121 runs (163 atoms): 178 to 1,068 s each on 16 vCPUs (AMD EPYC, Intel Xeon).", "HSE06 single point, 3 runs (163 atoms): 569 to 988 s each on 16 vCPUs (AMD EPYC, Intel Xeon)."]}